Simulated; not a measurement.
{"formula": "K7O2I3", "space_group": "Cmmm", "property": "relaxed structure and formation energy", "method": {"name": "r²SCAN+rVV10", "program": "dft"}, "notes": ["A learned potential took the relaxation's first steps, and DFT finished it. No distortion of lower symmetry was looked for, except any that an order of spins or orbitals brings, so the crystal may be unstable against one.", "The values with spin–orbit coupling rest on a further run, with no atom moved. All the others leave it out.", "The hull is built from a list of measured and predicted phases of these elements, in the same method. Most of those were relaxed by a learned potential and then loosely by DFT, which in a few left the potential's cell as it was.", "A label such as K1 counts that element's sites, in the structure's order.", "The formation energy is relative to bcc K, O₂ molecules and solid I₂.", "Our list of phases has no other structure of this formula, so none was compared.", "The gap in r²SCAN+rVV10 is typically 20 to 30% too narrow, by our tests."], "structure": {"cell": {"a": 5.296, "b": 27.196, "c": 5.172}, "sites": [["K", "2a", 0, 0, 0], ["K", "4i", 0, 0.1901, 0], ["K", "4i", 0, 0.4042, 0], ["K", "4j", 0, 0.0962, 0.5], ["O", "4i", 0, 0.0974, 0], ["I", "2c", 0.5, 0, 0.5], ["I", "4j", 0, 0.3121, 0.5]], "relaxed_in": "r²SCAN+rVV10", "before_relaxation": {"source": "a calculated one from the Alexandria database", "space_group": "Cmmm", "cell": {"a": 5.407, "b": 28.696, "c": 5.286}, "sites": [["K", "2a", 0, 0, 0], ["K", "4i", 0, 0.184, 0], ["K", "4i", 0, 0.406, 0], ["K", "4j", 0, 0.0943, 0.5], ["O", "4i", 0, 0.0948, 0], ["I", "2c", 0.5, 0, 0.5], ["I", "4j", 0, 0.3153, 0.5]]}}, "values": {"formation_energy_eV_per_atom": -1.476, "energy_above_hull_meV_per_atom": 14, "cohesive_energy_eV_per_atom": 2.85, "band_gap_eV": 1.57, "gap_is_direct": true, "least_direct_gap_eV": 1.57, "density_g_per_cm3": 3.06, "volume_Å3_per_atom": 31.03, "magnetic_order": "none", "formation_energy_with_spin_orbit_eV_per_atom": -1.469, "band_gap_with_spin_orbit_eV": 1.57, "least_direct_gap_with_spin_orbit_eV": 1.57, "dimensions_of_bonding": 3, "is_polar": false, "nearest_neighbours_Å": {"K–O": 2.52, "K–I": 3.6}, "neighbours": {"K1, K3 and K4": "2 O at 2.59 to 2.65 Å (178 to 180° apart), 8 K at 3.63 to 3.72 Å and 4 I at 3.60 to 3.72 Å [KO₂I₄ octahedron]", "K2": "1 O at 2.52 Å, 6 K (2 at 3.63, 2 at 3.69 and 2 at 4.20 Å) and 6 I (4 at 3.70 and 2 at 4.21 Å)", "O": "6 K (1 at 2.52, 2 at 2.59 and 3 at 2.65 Å)", "I1": "12 K (4 at 3.67, 4 at 3.70 and 4 at 3.72 Å)", "I2": "10 K (8 at 3.60 to 3.70 and 2 at 4.21 Å)"}, "lowest_mixture_of_other_formulas": [{"formula": "K10O3I4", "space_group": "I4/mmm", "share_of_atoms": 0.708, "formation_energy_eV_per_atom": -1.476, "structure_is_from": "Alexandria"}, {"formula": "K4OI2", "space_group": "I4/mmm", "share_of_atoms": 0.292, "formation_energy_eV_per_atom": -1.526, "structure_is_from": "the Materials Project"}], "energy_above_that_mixture_meV_per_atom": 14}, "notes_on_the_results": {"notes": ["The crystal's strongest bonds, judged by their lengths, formed layers before its relaxation, and now form a three-dimensional network. A bond that joins them, K–I, has shortened from 4.60 to 4.21 Å.", "No moments survive from a start with parallel spins.", "The band gap is direct, at Γ. The valence bands are as high at the zone-boundary point k = (0, 1, 0), to within 0.01 eV. Here k is in the reciprocal axes of the conventional cell."], "on_the_method": {"known_error": "On compounds with a large volume per atom in our tests, it missed measured formation enthalpies by 0.06 eV per atom and volumes by 1.7% on average. Its competing phases and elements may have used any of our builds. Put on one zero, their energies agreed within 0.13 meV per atom in nine of ten, but about one magnetic run in fifty ended in another state."}}, "run_times": {"relaxation_and_ground_state": ["The learned potential PET-MAD, first guess at the structure, which DFT may not use (12 atoms): 10 s on 4 vCPUs (AMD EPYC).", "r²SCAN+rVV10 single point, 3 runs (12 atoms): from 7 s (20 k-points) to 27 s (100 k-points) on 4 vCPUs, summing to 46 s.", "r²SCAN+rVV10 relaxation (12 atoms, 36 k-points, 6 steps): 9 s on 16 vCPUs (AMD EPYC).", "r²SCAN+rVV10 single point with band energies (12 atoms, 36 k-points, bands at 45 k-points): 9 s on 16 vCPUs (AMD EPYC).", "r²SCAN+rVV10 single point with band energies (12 atoms, 36 k-points, bands at 8 k-points): 9 s on 4 vCPUs (AMD EPYC).", "r²SCAN+rVV10+SOC single point with band energies (12 atoms, 20 k-points, bands at 9 k-points): 10 s on 16 vCPUs (AMD EPYC).", "Together these used 12 vCPU-minutes."]}}